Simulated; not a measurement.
{"formula": "KTlF4", "space_group": "P3_1", "property": "electric field gradients and quadrupole couplings", "method": {"name": "r²SCAN", "program": "dft", "known_error": "In our tests on 74 crystals, 83 quadrupole couplings of various elements lay typically 10% from the measured ones, and within 25% four times in five, though small ones can be far off."}, "notes": ["The gradients are for atoms at rest. Vzz is the tensor's principal value of largest size. A coupling is the size of eQVzz/h, for the isotope's tabulated quadrupole moment Q (Stone, IAEA, INDC(NDS)-0833, 2021). A site's number counts its element's sites in the structure's order.", "Spin–orbit coupling is left out, which can move the gradients at and beside Tl. In our tests it moved some heavy elements' by next to nothing, and Bi's in Bi₂Se₃ by over half.", "We haven't compared a gradient at Tl1 and Tl2 with measurement, so the known error doesn't cover it.", "The remaining notes are on the crystal's structure and ground state.", "The gap of a halide in r²SCAN is typically 25 to 35% too narrow, by our tests."], "values": {"sites": {"K1": {"Vzz_1e21_V_per_m2": 1.9, "asymmetry": 0.45, "Vzz_axis": "at 77° to its shortest bond (to F)", "isotope": "39K", "quadrupole_coupling_size_MHz": 2.78, "highest_NQR_line_MHz": 1.43}, "K2": {"Vzz_1e21_V_per_m2": 1.88, "asymmetry": 0.75, "Vzz_axis": "at right angles to c", "isotope": "39K", "quadrupole_coupling_size_MHz": 2.74, "highest_NQR_line_MHz": 1.49}, "Tl1": {"Vzz_1e21_V_per_m2": 8.5, "asymmetry": 0.27}, "Tl2": {"Vzz_1e21_V_per_m2": -19.8, "asymmetry": 0.76}, "F1": {"Vzz_1e21_V_per_m2": 11.0, "asymmetry": 0.4}, "F2": {"Vzz_1e21_V_per_m2": 12.8, "asymmetry": 0.05}, "F3": {"Vzz_1e21_V_per_m2": 11.5, "asymmetry": 0.28}, "F4": {"Vzz_1e21_V_per_m2": 11.1, "asymmetry": 0.34}, "F5": {"Vzz_1e21_V_per_m2": 7.09, "asymmetry": 0.75}, "F6": {"Vzz_1e21_V_per_m2": 14.3, "asymmetry": 0.21}, "F7": {"Vzz_1e21_V_per_m2": 7.75, "asymmetry": 0.75}, "F8": {"Vzz_1e21_V_per_m2": 12.5, "asymmetry": 0.12}}}, "structure": {"cell": {"a": 8.067, "c": 10.193}, "sites": [["K", "3a", 0.0103, 0.1774, 0], ["K", "3a", 0.4999, 0.1488, 0.9761], ["Tl", "3a", 0.1533, 0.494, 0.6491], ["Tl", "3a", 0.3414, 0.3097, 0.319], ["F", "3a", 0.005, 0.6138, 0.7615], ["F", "3a", 0.0547, 0.1909, 0.2593], ["F", "3a", 0.077, 0.7316, 0.1989], ["F", "3a", 0.1296, 0.639, 0.4607], ["F", "3a", 0.2176, 0.0122, 0.4141], ["F", "3a", 0.2111, 0.6016, 0.9804], ["F", "3a", 0.4635, 0.1418, 0.2284], ["F", "3a", 0.5351, 0.1602, 0.7224]], "relaxed_in": "r²SCAN", "starting_structure": "a calculated one from the Materials Project"}, "ground_state": {"method": "r²SCAN", "program": "dft", "energy_above_hull_meV_per_atom": 0, "magnetic_order": "none"}, "run_times": {"this_property": ["r²SCAN single point with electric field gradients (36 atoms, 81 k-points): 23 s on 16 vCPUs (AMD EPYC)."]}}